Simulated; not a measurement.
{"formula": "LiAgNpCl6", "space_group": "P-31c", "property": "orbital make-up of the electronic states", "method": {"name": "r²SCAN+U (U = 1 eV on Np), with Löwdin's projections of the states", "program": "dft", "known_error": "We haven't tested it with a U on an f shell, and without a U another choice of orbitals often changes a share by 10 to 60% of itself, and typically moves a centre by 0.1 eV, or by 0.3 for an early metal's d and 0.7 for a metal's p."}, "notes": ["The DFT code projects the states on free atoms' orbitals, made orthogonal by Löwdin's method, and our own script averages over energy, so counts and shares are approximate.", "A shell's centre is the mean energy of the middle 80% of its filled states, over all its element's atoms, and its marks are the means around their 10% and 90% points. Its count includes its share of the bonds, so a formally empty shell has one too.", "Energies are from the valence-band top, and states are counted down to −12 eV, or −17 for Np 6d and Cl 3p. A shell may have gaps between its marks, so its centre is a mean and needn't be a level. Weight in a distant band can pull a mark far out, and the centre too.", "The U lowers the filled states of the shell that it acts on and raises the empty ones, so these figures depend on its size.", "In reality the 5f states of Np are much changed by spin–orbit coupling and by correlation, which are left out, so their figures are only a rough guide.", "The shares of the highest filled and the lowest empty state are means over any states that are degenerate with them. Those within 0.3 eV can differ, since a flatter band nearby can outweigh that state.", "The rest of the states lies in shells that aren't named, such as most elements' outer s, or in no orbital, as between the atoms. Most metals' empty p shells aren't projected on, so their neighbours' counts and shares take in part of that weight.", "The d shell of Np is wide enough to take in part of the neighbours' states, so its weight in the filled states can be too high.", "The remaining notes are on the crystal's structure and ground state.", "The ground state's moments on neptunium are the spins alone, without the orbital moments that spin–orbit coupling brings. The real moments on neptunium, and their order, may be quite different, or they may vanish.", "With spin–orbit coupling a gap in r²SCAN+U is usually too narrow, so it needn't be nearer the real one than the gap without.", "r²SCAN+U can choose the wrong magnetic order, or give one to a crystal that really has none."], "caution": "The crystal's structure or ground state is in some doubt; see the notes after the results.", "structure": {"cell": {"a": 6.576, "c": 12.093}, "sites": [["Li", "2c", "1/3", "2/3", 0.25], ["Ag", "2b", 0, 0, 0], ["Np", "2d", "2/3", "1/3", 0.25], ["Cl", "12i", 0.0044, 0.3489, 0.1287]], "relaxed_in": "r²SCAN+U (U = 1 eV on Np)", "starting_structure": "a calculated one from the Alexandria database"}, "values": {"filled_shells": {"Ag 4d": {"electrons_per_atom": 9.9, "centre_eV": -1.34, "lower_mark_eV": -3.0, "upper_mark_eV": -0.2}, "Np 6d": {"electrons_per_atom": 2.1, "centre_eV": null, "lower_mark_eV": null, "upper_mark_eV": -1.6}, "Np 5f": {"electrons_per_atom": 3.8, "centre_eV": -1.24, "lower_mark_eV": -2.4, "upper_mark_eV": -0.5}, "Cl 3p": {"electrons_per_atom": 5.4, "centre_eV": -2.26, "lower_mark_eV": -3.5, "upper_mark_eV": -0.9}}, "shares_within_0.3_eV_of_the_valence_band_top_percent": {"Ag 4d": 51, "Cl 3p": 39, "Np 5f": 7, "Np 6d": 1, "the rest": 2}, "shares_within_0.3_eV_of_the_conduction_band_bottom_percent": {"Np 5f": 84, "Cl 3p": 13, "the rest": 2}, "shares_of_the_highest_filled_state_percent": {"Ag 4d": 45, "Cl 3p": 43, "Np 5f": 10, "the rest": 2}, "shares_of_the_lowest_empty_state_percent": {"Np 5f": 86, "Cl 3p": 11, "the rest": 3}, "other_spins_edge_below_the_valence_band_top_eV": 0.0, "other_spins_edge_above_the_conduction_band_bottom_eV": 0.71, "top_and_bottom_have_opposite_spins": true}, "ground_state": {"method": "r²SCAN+U", "program": "dft", "energy_above_hull_meV_per_atom": 0, "magnetic_order": "ferromagnetic", "kind_of_order_is_decided_in_this_method": false}, "notes_on_the_results": {"notes": ["Part of Np 6d lies far down, among the s bands, which pull its lower mark down to −14.5 eV, and can pull its centre too, which comes out at −5.09 eV, so neither is given as a value.", "The remaining notes are on the crystal's structure and ground state.", "The magnetic order is undecided, since the lowest states are too close to rank with confidence.", "The electrons with a U may settle in several states, and this is the lowest that a search found in this cell."]}, "run_times": {"this_property": ["r²SCAN+U single point with density of states (18 atoms, 75 k-points, 500-point k-mesh for the density of states, spin-polarised): 33 s on 16 vCPUs (AMD EPYC)."]}}